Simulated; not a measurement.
{"material": "amorphous B₇₇N₂₃ at 2.169 g/cm³", "family": "covalent amorphous films", "design": {"base": "B", "second": "N", "second_percent": 23, "third": null, "third_percent": 0, "fourth": null, "fourth_percent": 0, "packing": 74}, "nominal_atomic_percent": {"B": 77.0, "N": 23.0}, "method": "One cell of this glass, which learned potentials quenched from the melt and DFT then relaxed. One cell's values scatter about the glass's. Springs hindered gas molecules from forming while it was hot, and where there is Si they also hinder any O from bonding to C or H. The density is an input. So fast a quench leaves far more dangling bonds than a real film has, and the composition may really crystallise or unmix. VASP then calculated the cells in r²SCAN+rVV10 at one k-point, without spin. A cell counts as relaxed if no force is over 0.15 eV/Å. A learned potential proposes how the ions follow a strain or a field, and directions in which it slides are pinned. That can leave one cell's modulus a fifth too high. The moduli are Voigt's averages, an upper bound. Neighbours are counted within 0.4 Å of the sum of their covalent radii but not across four-membered rings, and their means are over the atoms other than hydrogen. The mean bond length averages each kind of bond's median, and leaves out bonds to hydrogen. The formation energy is from the elements' crystals and molecules, whose runs had their own cutoff and k-meshes, with no correction. The electrons' responses are plain r²SCAN's. The spectrum is of independent electrons on a finer mesh, with the empty bands raised by HSE06's shift. The index is at 633 nm, from ε∞ in a finite field, with that spectrum's dispersion. A defect's absorption can pull a cell's index below √ε∞.", "check_against_measurements": {"summary": "Against measurements on deposited films, at their measured densities, this method's mean error, and its root-mean-square error in a change, were: Young's modulus 15% high and 31% (9 cases, and 4 with no value); index 31% high and 76% (10 cases, and 7 with no value); dielectric constant κ 4% low and 23% (13 cases, and 1 with no value). Over amorphous materials of all sorts, they were 1% high and 2% for 50 bond lengths, and 1% high and 13% for 53 coordination numbers. The index did no better than predicting no change. No formation energy or thermal conductivity was compared.", "properties": {"Young's modulus": {"bar": "missed, with an error in a change of 31%, against a bar of 22% and 143% for predicting no change", "least_change_taken_as_resolved": "37%"}, "dielectric constant κ": {"bar": "missed, with an error in a change of 23%, against a bar of 15% and 40% for predicting no change", "least_change_taken_as_resolved": "27%"}, "mean bond length": {"bar": "missed, with an error in a change of 2.7% among films, against a bar of 2% and 22% for predicting no change", "least_change_taken_as_resolved": "4%"}, "mean coordination number": {"bar": "missed, with an error in a change of 13% (15% among films), against a bar of 10% and 69% for predicting no change", "least_change_taken_as_resolved": "17%"}}, "failed": {"refractive index": "an error in a change of 76%, against a bar of 3.5% and 18% for predicting no change"}}, "atoms_in_the_cell": {"B": 77, "N": 23}, "density_g_per_cm3": 2.169, "mean_coordination": 4.34, "mean_bond_length_angstrom": 1.675, "formation_energy_ev_per_atom": -0.198, "pressure_gpa": -3.333, "failures": ["It gave no elastic constants. The learned potential, which proposes the ions' moves, kept sliding into other minima."], "structure_from_the_learned_potential": {"cubic_cell_side_angstrom": 9.597, "positions_angstrom": {"B": [[5.43, 8.306, 4.534], [8.158, 5.648, 8.19], [6.662, 2.462, 9.385], [8.894, 9.238, 1.384], [3.83, 3.878, 0.419], [4.413, 5.39, 6.899], [6.88, 2.817, 2.234], [4.339, 8.876, 5.931], [5.948, 8.894, 8.887], [4.013, 3.733, 3.091], [1.455, 8.577, 6.409], [4.338, 6.113, 9.11], [4.546, 7.899, 9.235], [0.128, 4.781, 1.077], [3.784, 1.772, 1.595], [9.581, 1.046, 0.479], [9.33, 6.749, 3.282], [2.013, 0.836, 1.526], [6.069, 4.747, 0.851], [7.08, 0.636, 8.964], [5.865, 7.817, 6.137], [1.43, 3.029, 0.179], [2.618, 4.013, 7.519], [9.018, 7.876, 0.296], [0.901, 0.732, 5.76], [9.591, 7.62, 6.763], [7.832, 3.989, 7.618], [6.215, 7.585, 2.313], [5.784, 6.134, 6.353], [8.586, 0.706, 5.807], [7.879, 6.584, 9.538], [4.015, 0.66, 6.936], [0.138, 0.569, 8.434], [5.423, 1.085, 9.077], [6.857, 2.574, 4.75], [4.969, 8.243, 7.494], [8.226, 0.445, 7.589], [7.099, 8.2, 5.053], [8.158, 8.677, 6.375], [3.719, 6.813, 7.844], [0.199, 8.371, 3.688], [8.093, 4.171, 5.86], [8.736, 5.774, 5.355], [9.553, 1.611, 7.014], [9.419, 4.461, 8.227], [1.573, 9.118, 4.458], [9.365, 3.296, 6.854], [7.501, 8.781, 0.29], [5.86, 2.524, 7.15], [1.477, 0.554, 7.366], [3.02, 7.859, 6.801], [7.945, 1.017, 0.871], [9.572, 5.943, 6.986], [8.039, 0.93, 3.348], [0.68, 9.013, 0.205], [9.141, 8.547, 8.152], [1.072, 4.47, 7.051], [6.03, 4.657, 3.891], [6.151, 7.674, 0.582], [0.574, 5.283, 4.113], [1.963, 5.982, 4.244], [3.433, 9.122, 0.278], [4.338, 3.242, 5.5], [7.44, 8.318, 3.387], [0.258, 5.144, 2.56], [6.866, 6.147, 1.31], [2.844, 8.089, 5.141], [8.783, 6.349, 1.462], [7.816, 6.735, 4.335], [0.226, 4.574, 5.639], [2.745, 1.717, 3.894], [7.64, 6.682, 2.714], [3.511, 1.869, 8.576], [7.023, 5.357, 5.15], [0.036, 8.743, 5.414], [4.278, 6.401, 3.651], [7.206, 5.415, 6.868]], "N": [[3.056, 6.709, 4.4], [6.591, 3.362, 3.52], [4.735, 5.029, 3.361], [0.417, 4.065, 9.552], [3.811, 4.113, 6.644], [2.09, 9.191, 0.721], [2.795, 1.07, 7.582], [1.16, 1.895, 0.997], [4.089, 1.016, 0.332], [3.889, 3.208, 1.701], [5.704, 2.755, 5.722], [5.111, 7.525, 3.34], [7.829, 1.433, 4.693], [6.586, 3.392, 0.942], [6.811, 3.029, 8.048], [4.874, 1.633, 7.77], [2.839, 3.288, 8.979], [8.689, 9.206, 2.949], [1.738, 1.034, 4.609], [3.588, 2.928, 4.22], [7.472, 1.533, 2.181], [3.016, 1.1, 2.58], [4.758, 4.944, 0.173]]}}, "structure_relaxed_by_dft": {"cubic_cell_side_angstrom": 9.597, "positions_angstrom": {"B": [[5.429, 8.322, 4.506], [8.062, 5.73, 8.15], [6.782, 2.417, 9.372], [8.892, 9.224, 1.389], [3.842, 3.857, 0.444], [4.42, 5.423, 6.899], [6.804, 2.744, 2.217], [4.325, 8.841, 5.932], [5.978, 8.822, 8.849], [4.007, 3.737, 3.111], [1.37, 8.543, 6.543], [4.336, 6.103, 9.123], [4.51, 7.889, 9.287], [0.126, 4.946, 1.11], [3.816, 1.761, 1.626], [9.553, 1.08, 0.516], [9.438, 6.702, 3.642], [1.995, 0.843, 1.586], [6.091, 4.725, 0.816], [7.072, 0.622, 8.937], [5.865, 7.847, 6.101], [1.389, 3.049, 0.242], [2.606, 4.054, 7.605], [9.014, 7.87, 0.264], [0.866, 0.795, 5.761], [9.498, 7.656, 6.737], [7.813, 4.018, 7.651], [6.273, 7.528, 2.321], [5.804, 6.189, 6.376], [8.56, 0.713, 5.818], [7.749, 6.769, 9.419], [3.984, 0.645, 6.941], [0.123, 0.627, 8.46], [5.392, 0.971, 9.033], [6.669, 2.418, 4.692], [5.047, 8.146, 7.529], [8.241, 0.413, 7.593], [7.092, 8.214, 5.016], [8.154, 8.687, 6.28], [3.763, 6.894, 7.87], [0.292, 8.39, 3.712], [8.194, 4.332, 5.904], [8.815, 5.659, 5.004], [9.546, 1.65, 7.015], [9.376, 4.447, 8.315], [1.638, 9.165, 4.361], [9.367, 3.343, 6.922], [7.476, 8.81, 0.335], [5.836, 2.533, 7.154], [1.428, 0.592, 7.387], [2.947, 7.85, 6.768], [7.896, 0.967, 0.882], [9.386, 5.978, 6.889], [8.007, 0.893, 3.359], [0.681, 9.066, 0.243], [9.499, 8.579, 8.185], [1.052, 4.547, 7.159], [6.012, 4.588, 3.9], [6.125, 7.659, 0.579], [0.687, 5.11, 4.127], [1.875, 6.14, 4.038], [3.418, 9.121, 0.294], [4.283, 3.286, 5.518], [7.496, 8.304, 3.378], [0.622, 4.755, 2.629], [6.912, 6.141, 1.234], [2.855, 8.139, 5.06], [8.776, 6.359, 1.224], [7.81, 6.73, 4.276], [0.35, 4.633, 5.718], [2.731, 1.76, 3.909], [7.797, 6.677, 2.622], [3.487, 1.852, 8.603], [7.074, 5.326, 5.02], [0.048, 8.79, 5.417], [4.288, 6.4, 3.658], [7.239, 5.44, 6.802]], "N": [[3.018, 6.789, 4.329], [6.439, 3.238, 3.498], [4.714, 5.023, 3.402], [0.373, 4.081, 0.025], [3.783, 4.152, 6.701], [2.081, 9.212, 0.765], [2.779, 1.008, 7.632], [1.132, 1.911, 1.074], [4.11, 1.007, 0.332], [3.902, 3.194, 1.724], [5.651, 2.771, 5.727], [5.138, 7.506, 3.326], [7.758, 1.415, 4.703], [6.584, 3.335, 0.916], [6.821, 3.01, 8.029], [4.86, 1.615, 7.764], [2.826, 3.271, 9.009], [8.728, 9.183, 2.955], [1.722, 1.058, 4.628], [3.537, 2.964, 4.251], [7.408, 1.46, 2.19], [3.018, 1.118, 2.609], [4.754, 4.921, 0.176]]}}, "run_times": ["melt and quenches on learned NEPs in LAMMPS, and an anneal on PET-MAD-S 1.6, 6 runs (100 atoms): 3,589 to 3,844 s each on 4 vCPUs (AMD EPYC).", "r²SCAN+rVV10 relaxation in VASP, 6 runs (100 atoms): 302 to 1,402 s each on 16 vCPUs (AMD EPYC, Intel Xeon).", "r²SCAN response to a field in VASP, 3 runs (100 atoms): 595 to 2,647 s each on 16 vCPUs (AMD EPYC).", "a step, with no result: 2,351 s on 16 vCPUs (AMD EPYC).", "r²SCAN+rVV10 elastic constants in VASP, 5 runs (100 atoms): 580 to 1,482 s each on 16 vCPUs (AMD EPYC, Intel Xeon).", "HSE06 levels in VASP, 4 runs (100 atoms): 34 to 73 s each on 16 vCPUs (AMD EPYC, Intel Xeon).", "r²SCAN optical spectrum in VASP, 4 runs (100 atoms): 137 to 142 s each on 16 vCPUs (AMD EPYC).", "r²SCAN response to a field in VASP, with no result: 2,673 s on 16 vCPUs (Intel Xeon).", "r²SCAN+rVV10 force constants in VASP, with no result: 221 s on 16 vCPUs (Intel Xeon).", "r²SCAN+rVV10 force constants in VASP (100 atoms): 392 s on 16 vCPUs (AMD EPYC).", "r²SCAN+rVV10 elastic constants in VASP, with no result: 230 s on 16 vCPUs (AMD EPYC)."]}